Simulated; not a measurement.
{"formula": "Li2ScHfPd2In2", "space_group": "P-4m2", "property": "electric field gradients and quadrupole couplings", "method": {"name": "r²SCAN", "program": "our DFT code", "known_error": "In our tests on 74 crystals, 83 quadrupole couplings of various elements lay typically 10% from the measured ones, and within 25% four times in five, though small ones can be far off."}, "notes": ["The gradients are for atoms at rest. Vzz is the tensor's principal value of largest size. A coupling is the size of eQVzz/h, for the isotope's tabulated quadrupole moment Q (Stone, IAEA, INDC(NDS)-0833, 2021). A site's number counts its element's sites in the structure's order.", "Spin–orbit coupling is left out, which can move the gradients at and beside Hf and In. In our tests it moved some heavy elements' by next to nothing, and Bi's in Bi₂Se₃ by over half.", "The gradient at Pd is what is left of large parts that cancel. In our repeats of gradients over 0.3 × 10²¹ V/m² that passed our other checks, our DFT code's and VASP's sizes differed by over a quarter at 3 of 36 sites of Pd and 12 of 55 of Pt."], "caution": "Some of these results are doubtful; see the notes after them.", "structure": {"cell": {"a": 4.607, "c": 6.488}, "sites": [["Li", "2g", 0, 0.5, 0.2469], ["Sc", "1a", 0, 0, 0], ["Hf", "1c", 0.5, 0.5, 0.5], ["Pd", "2g", 0, 0.5, 0.7426], ["In", "1b", 0.5, 0.5, 0], ["In", "1d", 0, 0, 0.5]], "relaxed_in": "r²SCAN", "starting_structure": "a calculated one from the Open Quantum Materials Database"}, "values": {"sites": {"Li": {"Vzz_1e21_V_per_m2": 0.03}, "Sc": {"Vzz_1e21_V_per_m2": 0.01}, "Hf": {"Vzz_1e21_V_per_m2": -0.59, "asymmetry": 0.0, "isotope": "177Hf", "quadrupole_coupling_size_MHz": 48.2, "highest_NQR_line_MHz": 10.3}, "Pd": {"Vzz_1e21_V_per_m2": -1.11, "asymmetry": 0.71, "isotope": "105Pd", "quadrupole_coupling_size_MHz": 17.7, "highest_NQR_line_MHz": 4.92}, "In1": {"Vzz_1e21_V_per_m2": -2.9, "asymmetry": 0.0, "Vzz_axis": "along c", "isotope": "115In", "quadrupole_coupling_size_MHz": 54.1, "highest_NQR_line_MHz": 9.01}, "In2": {"Vzz_1e21_V_per_m2": 2.87, "asymmetry": 0.0, "Vzz_axis": "along c", "isotope": "115In", "quadrupole_coupling_size_MHz": 53.5, "highest_NQR_line_MHz": 8.92}}}, "ground_state": {"method": "r²SCAN", "program": "our DFT code", "energy_above_hull_meV_per_atom": 0, "magnetic_order": "none"}, "notes_on_the_results": {"notes": ["By Löwdin's projections, In1's p orbital along the axis of Vzz holds 1.01 electrons, and the two across it 0.99 each on average; In2's p orbital along the axis of Vzz holds 0.96 electrons, and the two across it 0.98 each on average. These counts move charge from anions to cations, so they compare only between sites with like neighbours, and to about 0.03 electron. In our tests an imbalance of under 0.2 electron followed the gradient poorly.", "At Li, Sc, Hf and Pd, a coarser mesh of k-points may change the gradient by up to a quarter, or by 0.04 × 10²¹ V/m² where it is small.", "At Li the asymmetry comes out as 0.96, and 7Li's coupling and highest NQR line as 0.025 and 0.014 MHz. Only Vzz is given as a value, and it shows only that the gradient is near zero, since in a metal so small a one may be mostly the k-mesh's noise.", "At Sc the asymmetry comes out as 0.00, and 45Sc's coupling and highest NQR line as 0.053 and 0.011 MHz. Only Vzz is given as a value, and it shows only that the gradient is near zero, since in a metal so small a one may be mostly the k-mesh's noise.", "Where the asymmetry is near 1, Vzz's sign and axis say little."]}, "run_times": {"this_property": ["Our DFT code, r²SCAN single point with electric field gradients (8 atoms, 2,916 k-points): 37 s on 16 vCPUs (Intel Xeon).", "Our DFT code, r²SCAN single point with electric field gradients (8 atoms, 1,372 k-points): 75 s on 4 vCPUs (Intel Xeon).", "Our DFT code, r²SCAN single point (8 atoms, 640 k-points): 44 s on 4 vCPUs (Intel Xeon).", "Together these used 18 vCPU-minutes."]}}